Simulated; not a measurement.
{"defect": "interstitial F", "place": "1.9 Å into the amorphous HfO₂ from interface 1, amorphous InGaZn₄O₇ under amorphous HfO₂", "stack": "amorphous HfO₂ on amorphous InGaZn₄O₇", "series": ["interstitial F in a stack of amorphous HfO₂ on amorphous InGaZn₄O₇, by its depth at interface 1, amorphous InGaZn₄O₇ under amorphous HfO₂"], "model": "The clean cell has 263 atoms and is 11.0 × 11.0 Å in the plane. It repeats 14 Å of amorphous InGaZn₄O₇ and 12 Å of amorphous HfO₂, with no vacuum. The periodic stack has 14 Å of amorphous InGaZn₄O₇ and 12 Å of amorphous HfO₂, with two abrupt interfaces and no hydrogen. Both glasses were melted and quenched together, with walls to keep their cations from mixing, on the learned potential NEP89, and then annealed on the learned potential PET-MAD, while a restraint kept the layers from polarising along the normal. This one was chosen from 10 that r²SCAN relaxed, by their energies, gaps, built-in fields and odd coordinations. r²SCAN aged it by keeping whichever of 560 local disturbances lowered it, and relaxed its atoms and its period at a fixed area. It is one model of many possible local structures.", "method": "Plane-wave PAW DFT in our DFT code, with waves that fade out about a cutoff of 510 eV and end at 561, the one k-point (¼, ¼, ¼) and 0.01 eV of Gaussian smearing. The meta-GGA r²SCAN and the screened hybrid HSE06 each relaxed all the atoms, at a fixed lattice. The learned potential PET-MAD, which knows no charge, relaxed 76 starts near this site and proposed 26 forms. Rough neutral single points, and then the relaxed states' orbitals, suggested which charges could be stable with the Fermi level between about 0.0 and 4.1 eV on HSE06's scale below. No charge past ±4 was tried, nor past ±2 in a cell that differs from the clean one only by an O atom or an added H. r²SCAN relaxed the likeliest forms, and some that were built by rule, with the charge +2, +1, 0 or −1. In each charge that it held, it also relaxed any new form among the lowest two that another learned potential found from those forms and 32 or more distortions. That search had two rounds, whose starts and forms are counted together, repeats included. The second had more and other distortions, and handed up to twice as many forms to r²SCAN. HSE06 relaxed the lowest of them and further starts, with the charge +2, +1 or −1. Each charge's lowest state was then solved again, in every functional, with a free spin and a search for lower electronic states. A charge counts only if it stays at the defect. Its periodic images are removed by this study's own solution of Komsa and Pasquarello's model, with a Gaussian charge and a fitted dipole between layers of calculated permittivity, lined up at the far atoms. As a check, HSE06 relaxed each state again in a cell of twice the area, without that search. A layer's band edges are calculated apart, in the same functional on a k-mesh, and lined up by the potential at its inner atoms. They are the bulk material's, and lack a thin layer's confinement, though a monolayer's are those of the lone sheet. A crystal's have r²SCAN's shift from spin–orbit coupling, which nothing else has, and a glass's lie in the tails of its bands. No energy has vibrations or temperature.", "known_errors": "Against 10 measured levels of dangling bonds at Si and SiC under SiO₂, HSE06 was 0.58 eV off on average (28% of the gap). That failed our check, as it did no better between like cases than predicting no change. On Si its +1/0 levels were on average 0.31 eV too low (28%), and its 0/−1 levels 0.13 eV too high (12%). On SiC those of a C adatom over a second-layer C, which may not be the measured centre, were 2.01 eV too high (62%). Against 46 measured levels of main-group defects in bulk crystals, placed in the middle of such stacks' channels, HSE06 gave a value for 43, and was 0.13 eV off on average (7% of the gap). That missed our marks, but beat predicting no change between like cases. Against 24 measured levels of transition metals placed likewise, HSE06 was 0.18 eV off on average (13% of the gap). That passed our check. Against 9 measured levels in insulators, which are less surely assigned, HSE06 gave a value for 7, and was 0.54 eV off on average (8% of the insulator's calculated gap), mostly too low. That missed our marks, but beat predicting no change between like cases. Against 36 measured valence offsets at insulators, HSE06 was 0.73 eV off on average (36% of their size), mostly too low. That missed our marks, but beat predicting no change between like cases. HSE06's isotropic hyperfine couplings were a median of 22% from 9 measured ones. That missed our marks, but beat predicting no change between like cases. A 4×4 k-mesh moved r²SCAN's formation energies of seven defects by up to 0.03 eV (about 1%) in a stack on Si that is 12 Å wide, and a Si vacancy's by 0.18 eV (about 5%) in one of 11 Å. The search for forms had one round unless the method says two, and it can miss a lower one, above all in a glass. After one round, a harder search put some charge over 0.1 eV lower in r²SCAN in 18 of 70 random defects, by 0.55 eV on average (19% of those formation energies) and up to 1.3. After two, a third round did so in 8 of 50 others, by 0.47 eV on average (23% of those formation energies) and up to 1.0. A state with fewer than two unpaired electrons had our DFT code's light search for lower electronic states, and its standard one lowered none of 180 such states. In 139 defects, VASP's r²SCAN levels on the same structures differed by 0.02 eV on average (0.8% of the first layer's HSE06 gap).", "notes": ["In HSE06 these atoms have left their sites in the clean stack, by up to 2.4 Å: in charge +1, O238. The energies and levels of such a charge include that rearrangement.", "In HSE06's charge +1 the stack's own anions have bonded to each other (O238–O245), which takes two holes. A level that makes such a bond may be the stack's own, and the search reaches it beside only some defects.", "In HSE06's charge +1 the added atom has pushed one of the stack's own over 2 Å away. The place given is the added atom's, and the trap may lie several Å from it.", "The defect may have further levels in its own layer's wider gap, since a charge whose orbital lies in the bands of amorphous InGaZn₄O₇ can't be kept on it here.", "A level within about 1 eV of an edge of amorphous HfO₂ may be that of a carrier which the glass traps by itself, beside the defect.", "In HSE06 the valence band of amorphous HfO₂ reaches into the gap of amorphous InGaZn₄O₇, to 0.24 eV, so a level or a Fermi level under that lies in that band."], "conventions": "Edges, levels and orbitals count from each functional's own valence edge of amorphous InGaZn₄O₇, where that layer comes nearest to the defect. A formation energy has the Fermi level there, and exchanges atoms with F₂ molecules. Atoms keep their numbers in the clean stack. The near atoms' places count from the defect's centre, with z across the layers. Each is at its periodic image nearest that, so a bond may cross the cell's edge. An IAO charge is an atom's charge in our DFT code's intrinsic atomic orbitals. A distortion includes any shift of whole layers against each other, which so small a cell can exaggerate.", "band_edges_eV": {"HSE06": {"amorphous InGaZn₄O₇": {"valence": 0.0, "conduction": 2.47}, "amorphous HfO₂": {"valence": 0.24, "conduction": 5.8}}, "HISS": {"amorphous InGaZn₄O₇": {"valence": 0.0, "conduction": 3.4}, "amorphous HfO₂": {"valence": 0.28, "conduction": 6.64}}, "TASK": {"amorphous InGaZn₄O₇": {"valence": 0.0, "conduction": 2.25}, "amorphous HfO₂": {"valence": 0.06, "conduction": 5.38}}, "r²SCAN": {"amorphous InGaZn₄O₇": {"valence": 0.0, "conduction": 1.32}, "amorphous HfO₂": {"valence": 0.11, "conduction": 4.55}}}, "lowest held charges as the Fermi level rises through the gap of amorphous InGaZn₄O₇": {"HSE06": ["+1", "−1"], "HISS": ["+1", "−1"], "TASK": ["+1", "−1"], "r²SCAN": ["+1", "−1"]}, "charge_transition_levels": [{"charges": "+1/−1", "eV": {"HSE06": 1.31, "HISS": 1.85, "TASK": 0.26, "r²SCAN": 0.41}, "against amorphous InGaZn₄O₇": {"in the gap": ["HSE06", "HISS", "TASK", "r²SCAN"]}, "in_HSE06": {"both_charges_can_be_the_lowest": true, "mass_weighted_distortion_angstrom_root_u": 22.4, "note": "The two charges differ in their bonds, so the distortion and any relaxation energy include that rebonding, which may have a barrier.", "from the edges of amorphous InGaZn₄O₇, eV": {"over_valence": 1.31, "under_conduction": 1.16}, "from the edges of amorphous HfO₂, eV": {"over_valence": 1.07, "under_conduction": 4.48}, "eV in a cell of twice the area": 1.35}}], "charge_states": [{"charge": "+1", "formation_energy_eV": {"HSE06": -2.96, "HISS": -3.69, "r²SCAN": -2.22}, "in_HSE06": {"net_spin_moment_mu_B": 0, "atoms": [{"atom": "F264", "bonds_angstrom": {"Hf168": 2.127, "Hf145": 2.132, "Hf170": 2.469}, "bond_angles_degrees": [101.7, 104.3, 143.5], "iao_charge": -0.47}, {"atom": "Hf145", "bonds_angstrom": {"O78": 1.971, "O71": 1.993, "O236": 2.023, "O225": 2.121, "F264": 2.132, "O201": 2.345}, "iao_charge": 1.54, "iao_charge_in_the_clean_stack": 1.54}, {"atom": "O238", "bonds_angstrom": {"O245": 1.435, "Hf170": 2.229}, "bond_angles_degrees": [109.1], "iao_charge": -0.51, "iao_charge_in_the_clean_stack": -0.77}, {"atom": "Hf168", "bonds_angstrom": {"O77": 2.019, "O250": 2.048, "O254": 2.125, "F264": 2.127, "O131": 2.231, "O139": 2.253, "O218": 2.288}, "iao_charge": 1.56, "iao_charge_in_the_clean_stack": 1.53}, {"atom": "Hf170", "bonds_angstrom": {"O262": 2.025, "O239": 2.032, "O234": 2.136, "O250": 2.137, "O225": 2.186, "O238": 2.229, "F264": 2.469}, "iao_charge": 1.6, "iao_charge_in_the_clean_stack": 1.57}, {"atom": "O245", "bonds_angstrom": {"O238": 1.435, "Hf174": 2.07, "Hf150": 2.12}, "bond_angles_degrees": [80.9, 124.4, 147.1], "iao_charge": -0.4, "iao_charge_in_the_clean_stack": -0.86}], "new_bonds_angstrom": {"Hf145–F264": 2.13, "Hf168–F264": 2.13, "Hf170–F264": 2.47, "O238–O245": 1.44}, "broken_bonds_angstrom": {"Hf145–O238": 3.98, "Hf168–O238": 3.57, "Hf170–O245": 3.02}, "largest_move_of_a_host_atom_angstrom": {"within 5 Å": 2.38, "beyond": 0.31}, "localised_orbitals": [{"eV": 0.13, "spin": "both", "filling": 1.0, "share_on_the_near_atoms": 0.36, "largest_shares": {"O238": 0.26, "O245": 0.25, "O243": 0.07, "O250": 0.05}}], "included_correction_for_periodic_images_eV": 0.02, "near_atoms_angstrom": {"F264": [0.0, 0.0, 0.0], "Hf168": [0.36, -1.77, 1.12], "Hf145": [0.96, 1.6, -1.02], "O225": [-1.05, 2.11, -0.58], "O250": [-0.96, -0.59, 2.16], "Hf170": [-1.74, 1.2, 1.28], "O238": [-2.51, -0.19, -0.28], "O131": [0.95, -2.16, -0.99], "O201": [-0.2, 0.32, -2.61], "O139": [1.84, -0.27, 1.91], "O71": [1.42, 2.23, 0.81], "Ga6": [-0.12, -1.54, -2.36], "O236": [2.56, 0.55, -1.69], "Zn46": [-1.91, 1.27, -2.18], "O254": [-0.83, -3.29, 0.23], "O262": [-0.6, 2.28, 2.57], "Hf172": [1.26, 1.4, 2.95], "O77": [1.88, -2.76, 2.02], "O245": [-3.92, -0.41, -0.06], "O78": [1.19, 3.0, -2.39], "O218": [-0.71, -3.13, 2.62], "O239": [-3.48, 0.67, 2.18], "O234": [-2.91, 2.91, 0.79], "Hf174": [-3.65, -1.62, -1.72], "Hf150": [-5.19, 0.93, 0.98]}}, "change of HSE06's formation energy in a cell of twice the area, eV": -0.03, "higher_forms_without_the_electronic_search": {"r²SCAN": [{"eV_higher": 0.06, "net_spin_moment_mu_B": 0, "new_bonds_angstrom": {"Hf145–F264": 2.11, "Hf168–F264": 2.12, "Hf170–F264": 2.51, "Hf174–O238": 2.21, "O238–O245": 1.48}, "broken_bonds_angstrom": {"Hf145–O238": 4.06, "Hf168–O238": 3.26}}, {"eV_higher": 0.1, "net_spin_moment_mu_B": 0, "new_bonds_angstrom": {"Hf145–F264": 2.17, "Hf150–O238": 2.32, "Hf168–F264": 2.16, "Hf170–F264": 2.45, "O238–O245": 1.49}, "broken_bonds_angstrom": {"Hf145–O238": 4.33, "Hf168–O238": 4.24, "Hf170–O245": 3.13}}, {"eV_higher": 0.18, "net_spin_moment_mu_B": 0, "new_bonds_angstrom": {"Zn59–O122": 2.24, "O94–Hf153": 2.7, "O131–Hf145": 2.33, "Hf150–O238": 2.26, "Hf154–F264": 2.11, "Hf168–F264": 2.25, "Hf172–O250": 2.25, "Hf174–O238": 2.31, "O238–O245": 1.49}, "broken_bonds_angstrom": {"O70–Hf153": 2.97, "O80–Hf176": 3.03, "O131–Hf162": 4.01, "Hf145–O238": 4.56, "Hf150–O234": 3.16, "Hf157–O250": 3.02, "Hf164–O233": 3.02, "Hf168–O238": 4.4, "Hf170–O245": 3.3, "Hf181–O251": 2.95, "Hf182–O192": 2.89}}, {"eV_higher": 0.23, "net_spin_moment_mu_B": 0, "new_bonds_angstrom": {"Zn24–O230": 2.22, "Zn34–O83": 1.99, "Zn59–O122": 2.05, "O77–Hf182": 2.57, "O94–Hf153": 2.78, "O131–Hf175": 2.6, "Hf145–O192": 2.17, "Hf145–O256": 2.24, "Hf168–F264": 2.2, "Hf170–F264": 2.22, "Hf172–O250": 2.24, "Hf175–O238": 2.12, "Hf176–O241": 2.36, "O236–O238": 1.5}, "broken_bonds_angstrom": {"Ga9–O241": 3.36, "Zn34–O91": 3.08, "Zn59–O83": 3.03, "O70–Hf153": 2.98, "O131–Hf162": 2.98, "Hf145–O201": 3.45, "Hf168–O238": 3.57, "Hf170–O238": 4.56, "Hf172–O251": 3.36, "Hf182–O192": 3.48}}, {"eV_higher": 1.15, "net_spin_moment_mu_B": 0, "new_bonds_angstrom": {"Ga6–O238": 1.87, "Hf145–F264": 2.2, "Hf168–F264": 2.16, "Hf170–F264": 2.33, "O201–O238": 1.46}, "broken_bonds_angstrom": {"Ga6–O201": 2.65, "Hf145–O201": 3.1, "Hf168–O238": 4.06, "Hf170–O238": 4.26}}]}}, {"charge": "−1", "formation_energy_eV": {"HSE06": -0.34, "HISS": 0.02, "r²SCAN": -1.41}, "in_HSE06": {"net_spin_moment_mu_B": 0, "atoms": [{"atom": "F264", "bonds_angstrom": {"Hf154": 2.164, "Hf168": 2.217, "Hf174": 2.617, "Hf170": 2.71}, "bond_angles_degrees": [88.0, 96.9, 98.0, 98.5, 141.1, 146.8], "iao_charge": -0.5}, {"atom": "Zn24", "bonds_angstrom": {"O84": 1.977, "O129": 1.991, "O236": 2.054, "O78": 2.189}, "bond_angles_degrees": [82.5, 87.8, 96.1, 96.4, 116.1, 147.5], "iao_charge": 1.5, "iao_charge_in_the_clean_stack": 1.5}, {"atom": "O68", "bonds_angstrom": {"Zn29": 1.973, "Zn36": 2.024, "In20": 2.076}, "bond_angles_degrees": [86.5, 114.7, 118.0], "iao_charge": -1.17, "iao_charge_in_the_clean_stack": -1.2}, {"atom": "O70", "bonds_angstrom": {"Hf177": 2.02, "Hf151": 2.089, "Hf157": 2.249}, "bond_angles_degrees": [100.0, 107.2, 148.8], "iao_charge": -0.79, "iao_charge_in_the_clean_stack": -0.83}, {"atom": "Hf153", "bonds_angstrom": {"O194": 2.028, "O184": 2.031, "O69": 2.031, "O115": 2.038, "O224": 2.205, "O200": 2.232, "O94": 2.697}, "iao_charge": 1.49, "iao_charge_in_the_clean_stack": 1.52}, {"atom": "Hf172", "bonds_angstrom": {"O115": 2.063, "O262": 2.063, "O139": 2.066, "O250": 2.168, "O200": 2.247, "O187": 2.248, "O71": 2.299}, "iao_charge": 1.53, "iao_charge_in_the_clean_stack": 1.54}, {"atom": "O251", "bonds_angstrom": {"Hf159": 2.053, "Hf181": 2.107, "Hf161": 2.315}, "bond_angles_degrees": [99.8, 103.3, 149.4], "iao_charge": -0.8, "iao_charge_in_the_clean_stack": -0.84}, {"atom": "Hf182", "bonds_angstrom": {"O213": 1.956, "O136": 2.063, "O210": 2.066, "O199": 2.173, "O233": 2.18, "O117": 2.22}, "iao_charge": 1.55, "iao_charge_in_the_clean_stack": 1.56}], "new_bonds_angstrom": {"Zn59–O122": 2.26, "O94–Hf153": 2.7, "Hf154–F264": 2.16, "Hf168–F264": 2.22, "Hf170–F264": 2.71, "Hf172–O250": 2.17, "Hf174–F264": 2.62}, "broken_bonds_angstrom": {"Zn24–O68": 2.53, "O70–Hf153": 3.08, "Hf172–O251": 3.25, "Hf182–O192": 3.03}, "largest_move_of_a_host_atom_angstrom": {"within 5 Å": 0.76, "beyond": 0.64}, "included_correction_for_periodic_images_eV": 0.01, "near_atoms_angstrom": {"O238": [-0.1, 0.08, 0.07], "Hf145": [0.96, 1.6, -0.75], "Hf168": [0.26, -1.71, 1.11], "Hf170": [-1.8, 1.04, 1.09], "O225": [-1.06, 2.17, -0.64], "F264": [-1.89, -1.62, 0.59], "O250": [-0.74, -0.31, 2.45], "O131": [0.83, -2.26, -0.94], "O139": [1.81, -0.34, 1.97], "O201": [-0.15, 0.36, -2.67], "Ga6": [-0.06, -1.46, -2.32], "O71": [1.43, 2.24, 1.09], "O236": [2.55, 0.57, -1.56], "Zn46": [-1.82, 1.35, -2.27], "Hf172": [0.79, 1.13, 3.0], "O262": [-0.82, 2.32, 2.49], "O254": [-0.62, -3.69, 0.51], "O78": [1.26, 2.92, -2.38], "Hf174": [-3.49, -1.5, -1.47], "Hf154": [-2.46, -3.58, 1.32], "O210": [3.62, -2.81, -0.65], "O115": [0.27, 0.06, 4.69], "Hf157": [-1.07, -1.6, 4.29], "Zn24": [3.04, 1.86, -3.08], "Hf161": [1.9, 4.25, 1.33], "O84": [2.14, 0.85, -4.52], "O200": [2.57, 1.0, 4.36], "O184": [0.78, -2.43, 4.62], "O187": [0.64, 2.74, 4.56], "O136": [2.14, -4.96, 0.21], "O251": [3.12, 3.38, 3.09], "Zn29": [-4.83, 1.25, -2.48], "O194": [3.44, -1.74, 4.21], "Hf153": [1.95, -0.92, 5.31], "O213": [4.72, -2.91, 1.81], "O129": [4.11, 3.46, -2.56], "Hf182": [4.06, -4.35, 0.66], "Hf159": [4.48, 2.02, 3.8], "O233": [3.05, -5.21, 2.39], "O68": [5.15, 0.94, -4.14], "O70": [-0.86, -1.33, 6.51], "Zn36": [5.48, -1.03, -3.83], "Hf177": [-1.86, 0.41, 6.76], "O117": [4.8, -5.0, -1.33], "O69": [1.95, 0.26, 6.96], "O199": [-5.47, 5.08, 0.93], "Hf181": [3.76, 5.1, 4.14], "O224": [2.54, -2.54, 6.68], "O94": [4.28, -0.54, 6.61], "In20": [-5.02, 1.81, -5.83], "Hf151": [-0.66, -2.19, 8.41]}}, "change of HSE06's formation energy in a cell of twice the area, eV": 0.04, "higher_forms_without_the_electronic_search": {"r²SCAN": [{"eV_higher": 0.48, "net_spin_moment_mu_B": 0, "new_bonds_angstrom": {"Ga6–F264": 2.07, "Zn33–O142": 2.15, "Hf168–F264": 2.57, "Hf174–F264": 2.09}, "broken_bonds_angstrom": {"Zn33–O261": 2.45}}]}}], "charges_tried_and_not_held": {"HSE06": {"+2": "the charge or a change of bonds went elsewhere in the stack"}, "r²SCAN": {"+2": "a hole lay in the stack's own filled states, wholly or in part", "0": "the charge or a change of bonds went elsewhere in the stack"}}, "agreement_of_the_functionals": {"formation_energies_of_one_sign": "1 of 2"}, "run_times": ["r²SCAN relaxation in our DFT code (263 atoms): 108 s on 16 vCPUs (AMD EPYC).", "search of the defect's forms with the learned potential PET-MAD, 2 runs (264 atoms): 393 to 495 s each on 16 vCPUs (AMD EPYC).", "r²SCAN single point with a search for lower states in our DFT code (263 atoms): 173 s on 32 vCPUs (AMD EPYC).", "r²SCAN rough single points on the proposed forms in our DFT code, 5 runs (264 atoms): 78 to 430 s each on 16 vCPUs (AMD EPYC, AMD EPYC 9755, Intel Xeon 6975P-C).", "r²SCAN relaxation in our DFT code, 23 runs (263 to 264 atoms): 15 to 62 s each on one H100.", "relaxations with a learned potential, and not DFT, 4 runs (264 atoms): 5 to 17 s each on one shared H100.", "r²SCAN single point with a search for lower states in our DFT code, 2 runs (264 atoms): 19 s each on one H100.", "HSE06 relaxation in our DFT code, 2 runs (263 to 526 atoms): 42 to 44 s each on one H200.", "HSE06 single point with a search for lower states in our DFT code (263 atoms): 1,211 s on 32 vCPUs (AMD EPYC).", "HSE06 relaxation in our DFT code, 6 runs (264 to 527 atoms): 34 to 114 s each on one H100.", "HSE06 single point with a search for lower states in our DFT code, 2 runs (264 atoms): 64 to 69 s each on one H100.", "HISS single point with a search for lower states in our DFT code, 2 runs (264 atoms): 83 s each on one H100.", "HISS single point with a search for lower states in our DFT code (263 atoms): 1,617 s on 32 vCPUs (AMD EPYC).", "TASK single point with a search for lower states in our DFT code, 2 runs (264 atoms): 19 to 20 s each on one H100.", "TASK single point with a search for lower states in our DFT code (263 atoms): 174 s on 32 vCPUs (AMD EPYC)."]}